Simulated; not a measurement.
{"formula": "Ba2NiCuP2", "space_group": "P-6m2", "property": "vacancy", "of": {"defect": "Ba vacancy", "charge": 0}, "method": {"name": "r²SCAN supercell, relaxed in a fixed cell", "program": "dft", "known_error": "In 25 pure metals the vacancy's energy was 0.3 eV from the measured one on average and up to 1.1 eV off; no alloy or metallic compound was checked, and of magnetic compounds only two oxides, whose O vacancies were 0.3 and 0.9 eV too high."}, "notes": ["It is in a supercell of 54 atoms that repeats every 9.5 Å.", "In the compound the chemical potential of Ba is at most its element's, and wherever it is lower, the vacancy costs less by as much."], "caution": "Some of these results are doubtful; see the notes after them.", "structure": {"cell": {"a": 4.072, "c": 9.472}, "sites": [["Ba", "2g", 0, 0, 0.2443], ["Ni", "1c", "1/3", "2/3", 0], ["Cu", "1f", "2/3", "1/3", 0.5], ["P", "1d", "1/3", "2/3", 0.5], ["P", "1e", "2/3", "1/3", 0]], "relaxed_in": "r²SCAN", "starting_structure": "a calculated one from the Open Quantum Materials Database"}, "values": {"formation_energy_with_its_atom_put_in_its_element_eV": 2.99, "the_same_with_no_atom_moved_eV": 3.69, "element_as": "bcc Ba (space group Im-3m)", "change_of_net_moment_muB": null}, "ground_state": {"method": "r²SCAN", "program": "dft", "energy_above_hull_meV_per_atom": 86, "magnetic_order": "none"}, "notes_on_the_results": {"notes": ["Relaxing moves the nearest atoms: 3 Ni by between 1.35 Å inwards and 0.02 Å outwards; 6 P by between 0.12 Å inwards and 0.07 Å outwards; 3 Cu by 0.02 Å inwards. That counts only the distance from the site, and the whole move is up to 2.17 Å. The distances that shorten by 0.4 Å or more, to under 3.6 Å, are 2 Ni–Ni from 4.07 to 2.50 Å and 1 Ni–P from 4.70 to 2.45 Å.", "One Ba lies 8.4 Å away, about as far as the supercell reaches, yet its bond to one P, which is 5.2 Å from the defect, goes from 3.30 to 3.17 Å. So the distortion may be that of the defect and its copies together, and a lone one's may differ. A learned potential (PET-OMat) gave DFT its first guess. It also pushed the atoms around this vacancy to look for other minima, and the lowest that it reached in that way led DFT to the form that counts. Such a search can miss a still lower one. Also relaxed: the same site from its first guess, 0.35 eV higher (its largest move is Ni's 0.14 Å). That comparison is only on the relaxation's coarser k-points.", "It came out with a moment of 1.2 μB, which isn't settled, since r²SCAN gives false moments to some non-magnetic metals."]}, "run_times": {"this_property": ["The learned potential PET-OMat, relaxations of a supercell with a vacancy (53 atoms, 1 defect position): 31 s on 16 vCPUs (AMD EPYC).", "r²SCAN relaxation in a fixed cell, 5 runs (3×3×3 k-mesh): from 55 s (53 atoms, 5 steps) to 2.7 min (54 atoms, 5 steps) on 16 vCPUs, summing to 8.8 min.", "r²SCAN single point, 10 runs (53 atoms, spin-polarised): from 48 s (3×3×3 k-mesh) to 8.6 min (150 k-points) on 16 vCPUs, summing to 27 min.", "r²SCAN single point, 2 runs (6 atoms): 11 s (243 k-points) and 30 s (1,350 k-points) on 4 vCPUs (Intel Xeon).", "Together these used 9.7 vCPU-hours.", "Its runs, timed or not, include those on the perfect crystal, but not any shared ones behind its element's energy."]}}